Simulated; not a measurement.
{"formula": "MgPd3Zn3", "space_group": "R-3m", "property": "optical response and colour of a metal", "method": {"name": "r²SCAN", "program": "dft", "known_error": "In our tests on 21 metals, its reflectance near 633 nm missed the measured one by 4 percentage points in the median, but by 19 to 28 in copper, TiN and AuAl₂, and in an earlier test by 38 in VN."}, "notes": ["The spectrum is that of independent particles, without local fields or spin–orbit coupling. The free electrons' damping isn't calculated, but taken as 0.1 eV. The transitions between bands are smeared by 0.1 eV, and their lifetimes, which would smooth peaks and dips, are left out.", "A reflectance is a flat surface's at normal incidence, and the colour is that of its mirror reflection in daylight. They and ε are means over polarisations. The film is free-standing and has that mean ε, and the sunlight is AM1.5G. The sphere is far smaller than the wavelength, and a value for a range is a mean over photon energy.", "The lowest plasmon is taken as the first energy at which ε₁ rises through zero with an ε₂ under 2, or under 5 if that zero is sharp."], "structure": {"cell": {"a": 8.614, "c": 5.165}, "sites": [["Mg", "3a", 0, 0, 0], ["Pd", "9d", 0.5, 0, 0.5], ["Zn", "9e", 0.5, 0, 0]], "relaxed_in": "r²SCAN", "starting_structure": "a calculated one from the Alexandria database"}, "values": {"unscreened_plasma_energy_of_free_electrons_eV": 5.44, "least_unscreened_plasma_energy_over_polarisations_eV": 5.31, "polarisation_of_plasmon_and_onset": "none, as they are those of the mean ε", "lowest_plasmon_eV": null, "interband_onset_eV": null, "reflectance_percent": {"450 nm": 50, "550 nm": 63, "633 nm": 75, "650 nm": 76}, "permittivity_at_633_nm": {"ε1": -13, "ε2": 8.6}, "interband_ε2": {"0.5 eV": 92, "0.75 eV": 66, "1 eV": 38, "1.25 eV": 28, "1.5 eV": 18, "2 eV": 7.9, "3 eV": 6.9, "5 eV": 5.2}, "plasmonic_quality_−ε1/ε2_at_633_nm": 1.4, "colour_CIELAB": {"L*": 84, "a*": 4, "b*": 13, "C*": 13}, "sunlight_absorbed_by_an_opaque_piece_percent": 28, "daylight_through_a_10_nm_film_percent": 43, "width_of_hyperbolic_range_eV": 0.0, "absorption_of_a_small_sphere_in_water_um2_per_um3": {"400 to 700 nm": 30, "700 to 1350 nm": 3.2}, "mean_interband_ε2_from_800_to_2500_nm": 45}, "ground_state": {"method": "r²SCAN", "program": "dft", "energy_above_hull_meV_per_atom": 58, "magnetic_order": "none"}, "notes_on_the_results": {"notes": ["The free electrons' plasma energy is 5.44 eV (5.3 across c and 5.7 along c). The mean ε₁ first rises through zero at 7.18 eV, but with an ε₂ of 3.0 that is too damped to count as a plasmon. With such a loss a zero counts only if its width is under a fifth of its energy, and this one's width is more than that energy. The mean ε has no plasmon up to 24 eV.", "The mean ε₂ of the transitions between bands is already over 1 at 0.3 eV, the lowest energy that is looked at, so no onset is given.", "At 633 nm, depending on the polarisation, it reflects 74% across c and 76% along c, a contrast of 2 points.", "The absorption of a small sphere of it in water has no strong, clear peak between 0.5 and 5 eV, but rises to 76 μm² per μm³ by 5 eV. The sphere's plasmon needs ε₁ near −3.5 and a small ε₂.", "From 7.11 eV to 7.90 eV, ε₁ is negative for one polarisation and positive for another. But to count as hyperbolic it has to be larger in size than ε₂ in both, and no such range is 0.05 eV wide. Within that stretch it comes nearest at 7.69 eV, where ε is 0.22 + 2.8i across c and −0.22 + 2.8i along c."]}, "run_times": {"this_property": ["r²SCAN single point with independent-particle optics (7 atoms, 500 k-points, 101 bands, k·p interpolation between the k-points): 72 s on 4 vCPUs (AMD EPYC)."]}}